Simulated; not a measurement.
{"formula": "C12H12N4O4Zn", "space_group": "P-1", "property": "electric field gradients and quadrupole couplings", "method": {"name": "r²SCAN+rVV10", "program": "dft", "known_error": "In our tests on 74 crystals, 83 quadrupole couplings of various elements lay typically 10% from the measured ones, and within 25% four times in five, though small ones can be far off."}, "notes": ["The gradients are for atoms at rest. Vzz is the tensor's principal value of largest size. A coupling is the size of eQVzz/h, for the isotope's tabulated quadrupole moment Q (Stone, IAEA, INDC(NDS)-0833, 2021). A site's number counts its element's sites in the structure's order.", "Our tests had no ²H, and no ¹⁴N in a molecule. Where water or a CH₃, NH₃ or NH₄ group turns, a measured coupling is an average, and can be far smaller.", "The remaining notes are on the crystal's structure and ground state.", "The gap in r²SCAN+rVV10 is typically 20 to 30% too narrow, by our tests."], "caution": "Some of these results are doubtful; see the notes after them.", "structure": {"cell": {"a": 6.805, "b": 7.077, "c": 13.75, "alpha": 99.54, "beta": 91.65, "gamma": 93.16}, "sites": [["Zn", "2i", 0.2299, 0.3266, 0.2518], ["C", "2i", 0.0135, 0.9797, 0.6721], ["C", "2i", 0.0735, 0.6711, 0.6006], ["C", "2i", 0.1472, 0.0565, 0.6132], ["C", "2i", 0.2075, 0.7368, 0.5385], ["C", "2i", 0.2339, 0.9844, 0.0963], ["C", "2i", 0.246, 0.9339, 0.5438], ["C", "2i", 0.3018, 0.8211, 0.0413], ["C", "2i", 0.3948, 0.0083, 0.4793], ["C", "2i", 0.4027, 0.124, 0.8579], ["C", "2i", 0.4288, 0.4106, 0.9938], ["C", "2i", 0.4883, 0.7634, 0.0639], ["C", "2i", 0.48, 0.9618, 0.8068], ["O", "2i", 0.0343, 0.3885, 0.1314], ["O", "2i", 0.1077, 0.6006, 0.2542], ["O", "2i", 0.4246, 0.4329, 0.3664], ["O", "2i", 0.4591, 0.492, 0.7634], ["N", "2i", 0.0132, 0.5577, 0.1727], ["N", "2i", 0.0236, 0.2101, 0.3337], ["N", "2i", 0.3403, 0.0924, 0.1711], ["N", "2i", 0.4395, 0.4758, 0.6728], ["H", "2i", 0.0678, 0.927, 0.2751], ["H", "2i", 0.0415, 0.5191, 0.5994], ["H", "2i", 0.0897, 0.0336, 0.0811], ["H", "2i", 0.1743, 0.2108, 0.622], ["H", "2i", 0.208, 0.74, 0.982], ["H", "2i", 0.2839, 0.6347, 0.4875], ["H", "2i", 0.2591, 0.1658, 0.8364], ["H", "2i", 0.29, 0.4366, 0.9579], ["H", "2i", 0.3731, 0.1583, 0.474], ["H", "2i", 0.3791, 0.9239, 0.4048], ["H", "2i", 0.3986, 0.8709, 0.7459], ["H", "2i", 0.395, 0.3806, 0.0672]], "relaxed_in": "r²SCAN+rVV10", "starting_structure": "a measured one from the Crystallography Open Database"}, "values": {"sites": {"Zn": {"Vzz_1e21_V_per_m2": -2.8, "asymmetry": 0.87, "isotope": "67Zn", "quadrupole_coupling_size_MHz": 8.26, "highest_NQR_line_MHz": 2.23}, "C1": {"Vzz_1e21_V_per_m2": 3.09, "asymmetry": 0.89}, "C2": {"Vzz_1e21_V_per_m2": 3.01, "asymmetry": 0.87}, "C3": {"Vzz_1e21_V_per_m2": 3.0, "asymmetry": 0.05}, "C4": {"Vzz_1e21_V_per_m2": 3.09, "asymmetry": 0.09}, "C5": {"Vzz_1e21_V_per_m2": 2.78, "asymmetry": 0.92}, "C6": {"Vzz_1e21_V_per_m2": 4.0, "asymmetry": 0.16}, "C7": {"Vzz_1e21_V_per_m2": 3.07, "asymmetry": 0.13}, "C8": {"Vzz_1e21_V_per_m2": -1.03, "asymmetry": 0.71}, "C9": {"Vzz_1e21_V_per_m2": 2.99, "asymmetry": 0.01}, "C10": {"Vzz_1e21_V_per_m2": -1.06, "asymmetry": 0.86}, "C11": {"Vzz_1e21_V_per_m2": 4.17, "asymmetry": 0.11}, "C12": {"Vzz_1e21_V_per_m2": 2.86, "asymmetry": 0.91}, "O1": {"Vzz_1e21_V_per_m2": -16.9, "asymmetry": 0.74, "isotope": "17O", "quadrupole_coupling_size_MHz": 10.5, "highest_NQR_line_MHz": 2.89}, "O2": {"Vzz_1e21_V_per_m2": -16.5, "asymmetry": 0.79, "isotope": "17O", "quadrupole_coupling_size_MHz": 10.2, "highest_NQR_line_MHz": 2.8}, "O3": {"Vzz_1e21_V_per_m2": 15.4, "asymmetry": 0.97, "isotope": "17O", "quadrupole_coupling_size_MHz": 9.56, "highest_NQR_line_MHz": 2.54}, "O4": {"Vzz_1e21_V_per_m2": -19.3, "asymmetry": 0.42, "isotope": "17O", "quadrupole_coupling_size_MHz": 11.9, "highest_NQR_line_MHz": 3.46}, "N1": {"Vzz_1e21_V_per_m2": -12.2, "asymmetry": 0.33, "Vzz_axis": "at 56° to its shortest bond (to O)", "isotope": "14N", "quadrupole_coupling_size_MHz": 6.05, "highest_NQR_line_MHz": 5.04}, "N2": {"Vzz_1e21_V_per_m2": -6.22, "asymmetry": 0.11, "Vzz_axis": "at 59° to its shortest bond (to C)", "isotope": "14N", "quadrupole_coupling_size_MHz": 3.07, "highest_NQR_line_MHz": 2.39}, "N3": {"Vzz_1e21_V_per_m2": -5.84, "asymmetry": 0.03, "Vzz_axis": "at 59° to its shortest bond (to C)", "isotope": "14N", "quadrupole_coupling_size_MHz": 2.89, "highest_NQR_line_MHz": 2.19}, "N4": {"Vzz_1e21_V_per_m2": -12.1, "asymmetry": 0.3, "Vzz_axis": "at 53° to its shortest bond (to O)", "isotope": "14N", "quadrupole_coupling_size_MHz": 5.96, "highest_NQR_line_MHz": 4.92}, "H1": {"Vzz_1e21_V_per_m2": 2.76, "asymmetry": 0.06, "isotope": "2H", "quadrupole_coupling_size_MHz": 0.191, "highest_NQR_line_MHz": 0.146}, "H2": {"Vzz_1e21_V_per_m2": 2.81, "asymmetry": 0.08, "isotope": "2H", "quadrupole_coupling_size_MHz": 0.194, "highest_NQR_line_MHz": 0.149}, "H3": {"Vzz_1e21_V_per_m2": 2.81, "asymmetry": 0.08, "isotope": "2H", "quadrupole_coupling_size_MHz": 0.194, "highest_NQR_line_MHz": 0.15}, "H4": {"Vzz_1e21_V_per_m2": 2.8, "asymmetry": 0.06, "isotope": "2H", "quadrupole_coupling_size_MHz": 0.193, "highest_NQR_line_MHz": 0.148}, "H5": {"Vzz_1e21_V_per_m2": 2.7, "asymmetry": 0.07, "isotope": "2H", "quadrupole_coupling_size_MHz": 0.187, "highest_NQR_line_MHz": 0.144}, "H6": {"Vzz_1e21_V_per_m2": 2.7, "asymmetry": 0.07, "isotope": "2H", "quadrupole_coupling_size_MHz": 0.187, "highest_NQR_line_MHz": 0.144}, "H7": {"Vzz_1e21_V_per_m2": 2.82, "asymmetry": 0.07, "isotope": "2H", "quadrupole_coupling_size_MHz": 0.195, "highest_NQR_line_MHz": 0.15}, "H8": {"Vzz_1e21_V_per_m2": 2.7, "asymmetry": 0.07, "isotope": "2H", "quadrupole_coupling_size_MHz": 0.186, "highest_NQR_line_MHz": 0.143}, "H9": {"Vzz_1e21_V_per_m2": 2.67, "asymmetry": 0.03, "isotope": "2H", "quadrupole_coupling_size_MHz": 0.184, "highest_NQR_line_MHz": 0.14}, "H10": {"Vzz_1e21_V_per_m2": 2.69, "asymmetry": 0.02, "isotope": "2H", "quadrupole_coupling_size_MHz": 0.186, "highest_NQR_line_MHz": 0.14}, "H11": {"Vzz_1e21_V_per_m2": 2.8, "asymmetry": 0.09, "isotope": "2H", "quadrupole_coupling_size_MHz": 0.194, "highest_NQR_line_MHz": 0.15}, "H12": {"Vzz_1e21_V_per_m2": 2.72, "asymmetry": 0.03, "isotope": "2H", "quadrupole_coupling_size_MHz": 0.188, "highest_NQR_line_MHz": 0.143}}}, "ground_state": {"method": "r²SCAN+rVV10", "program": "dft", "energy_above_hull_meV_per_atom": 365, "magnetic_order": "none"}, "notes_on_the_results": {"notes": ["By Löwdin's projections, N1's p orbital along the axis of Vzz holds 1.39 electrons, and the two across it 0.90 each on average; N2's p orbital along the axis of Vzz holds 1.59 electrons, and the two across it 1.21 each on average; N4's p orbital along the axis of Vzz holds 1.38 electrons, and the two across it 0.91 each on average. These counts move charge from anions to cations, so they compare only between sites with like neighbours, and to about 0.03 electron. In our tests such counts followed large changes of a gradient, but not always those of about 10%.", "Where the asymmetry is near 1, Vzz's sign and axis say little."]}, "run_times": {"this_property": ["r²SCAN+rVV10 single point with electric field gradients (66 atoms, 64 k-points): 38 s on 16 vCPUs (AMD EPYC).", "r²SCAN+rVV10 single point (66 atoms, 64 k-points): 56 s on 16 vCPUs (AMD EPYC).", "Together these used 25 vCPU-minutes."]}}